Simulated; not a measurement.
{"formula": "Ba4GeP", "space_group": "I4_1/amd", "property": "relaxed structure and formation energy", "method": {"name": "r²SCAN", "program": "dft", "known_error": "On alloys and other crystals with few anions or none in our tests, it missed measured formation enthalpies by 0.05 eV per atom and volumes by 1.5% on average. Its competing phases and elements may have used any of our builds. Put on one zero, their energies agreed within 0.13 meV per atom in nine of ten, but about one magnetic run in fifty ended in another state."}, "notes": ["A learned potential took the relaxation's first steps, and DFT finished it. No distortion of lower symmetry was looked for, except any that an order of spins or orbitals brings, so the crystal may be unstable against one.", "The hull is built from a list of measured and predicted phases of these elements, in the same method. Most of those were relaxed by a learned potential and then loosely by DFT, which in a few left the potential's cell as it was.", "The states at the Fermi level are averaged over about 0.1 eV.", "The formation energy is relative to bcc Ba, diamond Ge and black P (measured enthalpies usually start from red P or else from white P, which lies higher)."], "caution": "Some of these results are doubtful; see the notes after them.", "values": {"formation_energy_eV_per_atom": -0.83, "energy_above_hull_meV_per_atom": 9, "cohesive_energy_eV_per_atom": 3.4, "band_gap_eV": 0.0, "states_at_fermi_level_per_eV_per_atom": 0.24, "unenhanced_sommerfeld_coefficient_mJ_per_K2_per_mol_of_atoms": 0.55, "density_g_per_cm3": 4.48, "volume_Å3_per_atom": 40.31, "magnetic_order": "ferromagnetic", "kind_of_order_is_decided_in_this_method": true, "net_moment_μB_per_formula_unit": 0.99, "dimensions_of_bonding": 3, "is_polar": false, "nearest_neighbours_Å": {"Ba–P": 3.38, "Ba–Ge": 3.42}, "neighbours": {"Ba": "2 P at 3.38 Å and 2 Ge at 3.42 Å [BaP₂Ge₂ tetrahedron]", "Ge": "8 Ba at 3.42 Å [cube]", "P": "8 Ba at 3.38 Å [PBa₈ cube]"}, "shortest_distances_of_other_pairs_Å": {"Ba–Ba": 3.85}, "lowest_mixture_of_other_formulas": [{"formula": "Ba2Ge", "space_group": "Pnma", "share_of_atoms": 0.5, "formation_energy_eV_per_atom": -0.64, "structure_is_from": "the Materials Project"}, {"formula": "Ba5P3", "space_group": "P6_3/mcm", "share_of_atoms": 0.444, "formation_energy_eV_per_atom": -1.168, "structure_is_by_analogy": true}, {"formula": "Ba", "share_of_atoms": 0.056}], "energy_above_that_mixture_meV_per_atom": 9}, "structure": {"origin_choice": 2, "cell": {"a": 7.846, "c": 15.715}, "sites": [["Ba", "16f", 0.2546, 0, 0], ["Ge", "4a", 0, 0.75, 0.125], ["P", "4b", 0, 0.25, 0.375]], "relaxed_in": "r²SCAN", "before_relaxation": {"source": "a calculated one from the Alexandria database", "space_group": "I4_1/amd", "origin_choice": 2, "cell": {"a": 7.899, "c": 15.829}, "sites": [["Ba", "16f", 0.2546, 0, 0], ["Ge", "4a", 0, 0.75, 0.125], ["P", "4b", 0, 0.25, 0.375]]}}, "notes_on_the_results": {"notes": ["Another structure of this formula, one from Alexandria in space group P4/mmm, lies 1 meV per atom below the crystal, which counts as a tie, and has nearly the same volume.", "DFT often gives a metal weak moments that the real one lacks, so this one's may not be real.", "Its electrons could fill whole bands, but these overlap the next by at least 0.90 eV."]}, "run_times": {"relaxation_and_ground_state": ["The learned potential PET-MAD, first guess at the structure, which DFT may not use (12 atoms): 10 s on 4 vCPUs (Intel Xeon).", "r²SCAN single point, 2 runs (12 atoms): 8 s (5×5×5 k-mesh, light settings) and 9 s (16 k-points, spin-polarised) on 4 vCPUs (Intel Xeon).", "r²SCAN single point, 7 runs (12 atoms, 5×5×5 k-mesh, spin-polarised, light settings): 7 to 21 s each on 16 vCPUs (AMD EPYC), summing to 1.7 min.", "r²SCAN relaxation, 3 runs (12 atoms): from 12 s (200 k-points, 3 steps) to 14 s (200 k-points, spin-polarised, 3 steps) on 16 vCPUs (AMD EPYC), summing to 39 s.", "r²SCAN single point with band energies, 2 runs (12 atoms, 200 k-points, spin-polarised): 12 s (bands at 6 k-points) and 26 s (bands at 61 k-points) on 16 vCPUs (AMD EPYC).", "Together these used 49 vCPU-minutes."]}}